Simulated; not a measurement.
{"formula": "Ca3Ni2Rh2As4", "space_group": "P-3m1", "property": "plasma frequency and Fermi velocity", "method": {"name": "r²SCAN", "program": "The DFT code and BoltzTraP2 26.3.1", "known_error": "In our tests on 28 metals, its plasma frequencies missed the measured ones by 13% in the median and were mostly too high, most of all in the magnets Fe and FeSn, at 1.7 and 2.6 times the measured."}, "notes": ["BoltzTraP2 interpolated the bands from 850 irreducible k-points. The sums over the Fermi surface are at 300 K, without spin–orbit coupling. The plasma frequency is Drude's, unscreened. All electrons are taken to have one mean free path λ, which isn't calculated. Correlations that make electrons heavier are left out."], "structure": {"cell": {"a": 4.012, "c": 15.254}, "sites": [["Ca", "1a", 0, 0, 0], ["Ca", "2c", 0, 0, 0.2697], ["Ni", "2d", "1/3", "2/3", 0.1392], ["Rh", "2d", "1/3", "2/3", 0.559], ["As", "2d", "1/3", "2/3", 0.3989], ["As", "2d", "1/3", "2/3", 0.8638]], "relaxed_in": "r²SCAN", "starting_structure": "a calculated one from the Alexandria database"}, "values": {"plasma_frequency_eV": 4.23, "rms_fermi_velocity_1e5_m_per_s": 4.46, "resistivity_times_mean_free_path_1e-16_ohm_m2": 14.8, "lowest_plasma_frequency_eV": 1.03, "highest_plasma_frequency_eV": 5.13, "resistivity_times_mean_free_path_along_best_axis_1e-16_ohm_m2": 10.4, "resistivity_times_mean_free_path_along_worst_axis_1e-16_ohm_m2": 90.6}, "ground_state": {"method": "r²SCAN", "program": "dft", "energy_above_hull_meV_per_atom": 29, "magnetic_order": "none"}, "notes_on_the_results": {"notes": ["The plasma frequency is 5.13 eV in the ab plane and 1.03 along c, with a root mean square of 4.23. On their own k-mesh, these sums have 0.67 states per eV and atom at the Fermi level.", "The resistivity times λ is 10.4 × 10⁻¹⁶ Ω m² in the ab plane and 90.6 along c, with a harmonic mean of 14.8."]}, "run_times": {"this_property": ["r²SCAN single point with band energies (11 atoms, 300 k-points, bands at 49 k-points): 16 s on 4 vCPUs (AMD EPYC).", "r²SCAN single point with band energies, 7 runs (11 atoms, 300 k-points): from 12 s (bands at 425 k-points) to 30 s (bands at 320 k-points) on 16 vCPUs (AMD EPYC), summing to 2.3 min.", "BoltzTraP2, band interpolation and Boltzmann transport, 4 runs (11 atoms, 8 bands): from 6 s (49 irreducible k-points) to 9 s (850 irreducible k-points) on 4 vCPUs (AMD EPYC), summing to 28 s.", "Together these used 40 vCPU-minutes."]}}